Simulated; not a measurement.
{"formula": "Rb2RaO2", "space_group": "P2_1/c", "property": "electric field gradients and quadrupole couplings", "method": {"name": "r²SCAN+rVV10", "program": "dft", "known_error": "In our tests on 74 crystals, 83 quadrupole couplings of various elements lay typically 10% from the measured ones, and within 25% four times in five, though small ones can be far off."}, "notes": ["The gradients are for atoms at rest. Vzz is the tensor's principal value of largest size. A coupling is the size of eQVzz/h, for the isotope's tabulated quadrupole moment Q (Stone, IAEA, INDC(NDS)-0833, 2021). A site's number counts its element's sites in the structure's order.", "We haven't compared a gradient at Ra with measurement, so the known error doesn't cover it.", "The values leave out spin–orbit coupling.", "The remaining notes are on the crystal's structure and ground state.", "Nearly all the compounds of Ra from which the hull is built are copies of like elements' compounds, so a missing competing phase is likelier than usual.", "The gap in r²SCAN+rVV10 is typically 20 to 30% too narrow, by our tests."], "values": {"sites": {"Rb1": {"Vzz_1e21_V_per_m2": 5.36, "asymmetry": 0.58, "Vzz_axis": "at 59° to its shortest bond (to O)", "isotope": "87Rb", "quadrupole_coupling_size_MHz": 17.3, "highest_NQR_line_MHz": 9.13}, "Rb2": {"Vzz_1e21_V_per_m2": -7.29, "asymmetry": 0.79, "Vzz_axis": "at 35° to its shortest bond (to O)", "isotope": "87Rb", "quadrupole_coupling_size_MHz": 23.5, "highest_NQR_line_MHz": 12.9}, "Ra": {"Vzz_1e21_V_per_m2": 40.7, "asymmetry": 0.48}, "O1": {"Vzz_1e21_V_per_m2": -2.95, "asymmetry": 0.17, "isotope": "17O", "quadrupole_coupling_size_MHz": 1.83, "highest_NQR_line_MHz": 0.545}, "O2": {"Vzz_1e21_V_per_m2": 2.07, "asymmetry": 0.63, "isotope": "17O", "quadrupole_coupling_size_MHz": 1.28, "highest_NQR_line_MHz": 0.36}}}, "structure": {"cell": {"a": 9.978, "b": 7.321, "c": 7.089, "beta": 92.43}, "sites": [["Rb", "4e", 0.0051, 0.2502, 0.0166], ["Rb", "4e", 0.3295, 0.6688, 0.4602], ["Ra", "4e", 0.3542, 0.1453, 0.38], ["O", "4e", 0.1495, 0.5285, 0.7394], ["O", "4e", 0.4588, 0.0628, 0.7194]], "relaxed_in": "r²SCAN+rVV10", "starting_structure": "a guess, made by putting other elements into another crystal's structure, with its cell estimated from like compounds, by learned potentials and a fit to DFT's volumes"}, "ground_state": {"method": "r²SCAN+rVV10", "program": "dft", "energy_above_hull_meV_per_atom": 42, "magnetic_order": "none"}, "run_times": {"this_property": ["r²SCAN+rVV10 single point with electric field gradients (20 atoms, 72 k-points): 26 s on 16 vCPUs (Intel Xeon)."]}}